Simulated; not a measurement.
{"formula": "AgGaS2", "space_group": "I-42d", "property": "the electronic and static permittivities, Born charges and optical vibrations at Γ", "method": {"name": "the dielectric response, starting from the crystal as relaxed in PBE", "program": "our DFT code", "run_in": "PBE", "as_run": ["Our DFT code calculated the response to a field and the vibrations at Γ by perturbation theory in PBE, for the relaxed crystal. The k-mesh may be coarse for the vibrations. It wasn't refined further, since a small error in their forces would change the static permittivity by under 4%."], "by_quantity": ["birefringence: PBE, of the electrons alone, at long wavelengths; in size", "refractive index: PBE, of the electrons alone, at long wavelengths"], "in_general": "Perturbation theory gives the electronic permittivity and, except in most magnets, the Born charges. Where it can't take the ground state's functional, another stands in. Harmonic vibrations give the ions' part. Against measurements, r²SCAN's electronic permittivity was typically 5% off (HSE06's 2%), at worst 31% high or 66% low, and the top frequency 3%. Across 120 crystals, r²SCAN's static permittivity was typically 4% off below 20, and 21% above. Our DFT code gives the electrons' response and force constants. A repeat uses VASP. Our own scripts take slopes where runs give only forces or Berry phases, impose symmetry and sum rules, find the modes, and apply Gonze and Lee's formulas.", "caveats": ["In our tests r²SCAN's ε∞ was 7% above measurement in GaAs, but 29% in Cu₂O, whose band edge has d states."]}, "notes": ["Our DFT code calculated the response to a field and the vibrations at Γ by perturbation theory in PBE, for the relaxed crystal. The k-mesh may be coarse for the vibrations. It wasn't refined further, since a small error in their forces would change the static permittivity by under 4%."], "caution": "Some of these results are doubtful; see the notes after them.", "structure": {"cell": {"a": 5.774, "c": 10.621}, "sites": [["Ag", "4a", 0, 0, 0], ["Ga", "4b", 0, 0, 0.5], ["S", "8d", 0.2862, 0.25, 0.125]], "relaxed_in": "PBE", "starting_structure": "a measured one from the Crystallography Open Database"}, "values": {"electronic_permittivity": 7.28, "static_permittivity": 10.5, "refractive_index": 2.698, "birefringence": 0.035, "lowest_optical_vibration_at_Γ_in_cm⁻¹": 36, "highest_vibration_at_Γ_without_the_longitudinal_shift_in_cm⁻¹": 334, "highest_vibration_at_Γ_with_the_longitudinal_shift_in_cm⁻¹": 365}, "notes_on_the_results": {"notes": ["Electronic permittivity ε∞, with the ions held: 7.34 in the plane of a and b and 7.15 along c, with a mean of 7.28. Well below the gap and above the vibrations, the mean gives a refractive index of 2.698, and the birefringence is 0.035, with the lower index for a field along c. In PBE, whose gaps are usually too narrow, the least direct gap is only 0.92 eV, so the index and the figures that follow from it may be too large. In our tests r²SCAN's ε∞ was 7% above measurement in GaAs, but 29% in Cu₂O, whose band edge has d states.", "Born charges in e, as means over directions: Ag +1.12, Ga +2.79, S −1.96 (principal values −2.88, −1.70 and −1.28).", "Static permittivity, with the ions free and the cell held: 10.4 in the plane of a and b and 10.6 along c, with a mean of 10.5. Of the 3.22 that the ions add to the mean, 1.06 comes from the vibration at 296 cm⁻¹ (kinetic energy 60% S and 40% Ga), 0.74 from that at 198 cm⁻¹ (80% S and 13% Ga) and 0.42 from that at 333 cm⁻¹ (82% S and 18% Ga). The lowest vibration that adds 0.1 or more is at 91 cm⁻¹ (44% Ga, 43% Ag and 13% S), and adds 0.14. The polar vibrations' mean frequency, weighted by what each adds and taken over inverse squares, is 211 cm⁻¹. That leaves out those under 91 cm⁻¹, which together add only 0.06.", "Optical vibrations at Γ, without the longitudinal shift, in cm⁻¹: 36* (×2), 56, 61*, 91* (×2), 149* (×2), 181, 198*, 211* (×2), 234, 272, 296* (×2), 309, 330, 333*, 334* (×2). Those marked * are infrared-active. The lowest one's kinetic energy is 83% Ag and 12% S, and the highest one's 83% S and 17% Ga. With the field that a long polar wave brings, the highest frequency in any direction is 365 cm⁻¹, and that vibration's kinetic energy is 76% S and 23% Ga."], "on_the_method": {"caveats": ["In PBE, whose gaps are usually too narrow, the least direct gap is only 0.92 eV, so the index and the figures that follow from it may be too large."]}}, "run_times": {"this_calculation": ["Our DFT code, PBE DFPT Γ-point phonons, permittivity and Born charges with their ground state (8 atoms, 147 k-points, 864-point non-uniform k-mesh for the field's response in a reduced basis): 2.5 min on 16 vCPUs (Intel Xeon)."]}}